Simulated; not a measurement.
{"formula": "Sr6(BP4O16)(PO4)", "space_group": "I-4c2", "property": "large polarons", "method": {"name": "r²SCAN, by Fröhlich's model and Feynman's solution of it, from the band masses, the Born charges and the vibrations at Γ", "program": "dft", "known_error": "In our tests on six simple semiconductors and halides, the electrons' coupling lay within 20% of the value that follows from measurements in five (listed by Devreese, arXiv:cond-mat/0004497) and was half of it in CuCl (whose measured phonon we took from memory), and holes, edges of d or f bands and compounds of Pb, Bi or Po weren't tested."}, "notes": ["Masses are in electron masses, at the polar phonons' energy from each band edge, and α is the Fröhlich coupling. The model leaves out short-range forces, which can trap a carrier whatever its α.", "Here k is in the reciprocal vectors of the cell that is given.", "The remaining notes are on the crystal's structure and ground state.", "The gap in r²SCAN is typically 20 to 30% too narrow, by our tests."], "caution": "Some of these results are doubtful; see the notes after them.", "structure": {"cell": {"a": 9.775, "c": 19.066}, "sites": [["Sr", "8e", 0.2209, 0.2209, 0.25], ["Sr", "16i", 0.0067, 0.3002, 0.0852], ["B", "4b", 0, 0, 0], ["P", "4c", 0, 0.5, 0.25], ["P", "16i", 0.0231, 0.2051, 0.9014], ["O", "16i", 0.0113, 0.3352, 0.4436], ["O", "16i", 0.0295, 0.3705, 0.7059], ["O", "16i", 0.0783, 0.0987, 0.9594], ["O", "16i", 0.0975, 0.1427, 0.3637], ["O", "16i", 0.1495, 0.2285, 0.8571]], "relaxed_in": "r²SCAN", "starting_structure": "a measured one from the Crystallography Open Database"}, "values": {"electron_frohlich_coupling": 4.44, "electron_polaron_binding_meV": 190, "electron_polaron_mass_m_e": 1.7, "hole_frohlich_coupling": 25.3, "hole_polaron_binding_meV": null, "hole_polaron_mass_m_e": null, "mean_longitudinal_polar_phonon_meV": 40}, "ground_state": {"method": "r²SCAN", "program": "dft", "energy_above_hull_meV_per_atom": 7, "magnetic_order": "none"}, "notes_on_the_results": {"notes": ["ε∞ is 2.60 and ε₀ is 10.6, and 1/ε∞ − 1/ε₀, as a mean over directions, is 0.288. The longitudinal polar modes that screen most lie between 12 and 147 meV. One mean stands for them only roughly.", "Electrons, at Γ: the conductivity mass is 0.57, and α uses ⟨√m⟩² = 0.57. Summed over the polar modes, α is 4.44, and with a mean phonon of 40 meV the length √(ħ/2mω) is 13.0 Å. The polaron is bound by 190 meV, and its mass is 1.7.", "Holes, at the zone-boundary point k = (0, 0, 1): the conductivity mass is 15, and α uses ⟨√m⟩² = 19. Summed over the polar modes, α is 25.27, and with a mean phonon of 40 meV the length √(ħ/2mω) is 2.2 Å. The polaron is bound by 2850 meV, and its mass is 180000. With the band's anisotropy, the coupling is taken to add to the polaron's mass as α = 28.25 would in a round band. By direction and band, the masses run from about 9.8 to 29 or more, so one mass stands for them only roughly. The polaron's binding and mass count as no value, since so strongly coupled a carrier may well trap itself and hop, which a large polaron's model doesn't describe."]}, "run_times": {"this_property": ["r²SCAN DFPT Γ-point phonons, permittivity and Born charges with their ground state (64 atoms, 16 k-points, further k-points of its own for the field's response): 4.5 min on 16 vCPUs (AMD EPYC).", "r²SCAN single point with band energies, 2 runs (64 atoms, 16 k-points, bands at 49 k-points): 65 to 70 s each on 16 vCPUs (AMD EPYC).", "Together these used 1.8 vCPU-hours."]}}